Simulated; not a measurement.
{"formula": "Ba3Cu3Sc3InO12", "space_group": "I222", "property": "electric field gradients and quadrupole couplings", "method": {"name": "r²SCAN+U (U = 3 eV on Cu)", "program": "dft", "known_error": "In our tests on 74 crystals, none a known magnet or with a U, 83 quadrupole couplings lay typically 10% from the measured ones, but small ones can be far off, and in four salts with nearly degenerate d orbitals Fe's Mössbauer splittings were mostly 1.6 to 3 times too large."}, "notes": ["The gradients are for atoms at rest. Vzz is the tensor's principal value of largest size. A coupling is the size of eQVzz/h, for the isotope's tabulated quadrupole moment Q (Stone, IAEA, INDC(NDS)-0833, 2021). A site's number counts its element's sites in the structure's order.", "Spin–orbit coupling is left out, which can move the gradients at and beside In. In our tests it moved some heavy elements' by next to nothing, and Bi's in Bi₂Se₃ by over half.", "The gradients are those of the magnetic state, whose order, uneven filling of the orbitals or slight distortion can give a site a gradient or an asymmetry that the structure's symmetry forbids. Where it makes a site's atoms differ, the largest is given. An NQR line leaves out the hyperfine field of that order, which would split it.", "The remaining notes are on the crystal's structure and ground state.", "In our tests on ten oxides and oxychlorides of divalent Cu, the gap in r²SCAN with a U missed measured ones by 0.4 eV on average, and was from 1.0 too narrow to 0.4 too wide.", "r²SCAN+U can choose the wrong magnetic order, or give one to a crystal that really has none."], "caution": "Some of these results are doubtful; see the notes after them.", "structure": {"cell": {"a": 8.42, "b": 11.94, "c": 12.009}, "sites": [["Ba", "4e", 0.2517, 0, 0], ["Ba", "8k", 0.2493, 0.223, 0.2786], ["Cu", "2c", 0, 0, 0.5], ["Cu", "2d", 0, 0.5, 0], ["Cu", "8k", 0.2481, 0.106, 0.6033], ["Sc", "4g", 0, 0.2403, 0], ["Sc", "4h", 0.5, 0.2431, 0], ["Sc", "4i", 0, 0, 0.2415], ["In", "4j", 0, 0.5, 0.2577], ["O", "8k", 0.0008, 0.1274, 0.1275], ["O", "8k", 0.0019, 0.3686, 0.3745], ["O", "8k", 0.0181, 0.1154, 0.6151], ["O", "8k", 0.0214, 0.3841, 0.1138], ["O", "8k", 0.2461, 0.0031, 0.7334], ["O", "8k", 0.2493, 0.264, 0.0009]], "relaxed_in": "r²SCAN+U (U = 3 eV on Cu)", "starting_structure": "a calculated one from the Materials Project"}, "values": {"sites": {"Ba1": {"Vzz_1e21_V_per_m2": -4.47, "asymmetry": 0.6, "isotope": "137Ba", "quadrupole_coupling_size_MHz": 25.5, "highest_NQR_line_MHz": 13.5}, "Ba2": {"Vzz_1e21_V_per_m2": -6.25, "asymmetry": 0.45, "isotope": "137Ba", "quadrupole_coupling_size_MHz": 35.7, "highest_NQR_line_MHz": 18.4}, "Cu1": {"Vzz_1e21_V_per_m2": -2.88, "asymmetry": 0.04, "Vzz_axis": "along a", "isotope": "63Cu", "quadrupole_coupling_size_MHz": 15.3, "highest_NQR_line_MHz": 7.65}, "Cu2": {"Vzz_1e21_V_per_m2": -3.39, "asymmetry": 0.06, "Vzz_axis": "along a", "isotope": "63Cu", "quadrupole_coupling_size_MHz": 18.0, "highest_NQR_line_MHz": 9.02}, "Cu3": {"Vzz_1e21_V_per_m2": -2.26, "asymmetry": 0.14, "Vzz_axis": "at 83° to its shortest bond (to O)", "isotope": "63Cu", "quadrupole_coupling_size_MHz": 12.0, "highest_NQR_line_MHz": 6.03}, "Sc1": {"Vzz_1e21_V_per_m2": -0.87, "asymmetry": 0.95, "isotope": "45Sc", "quadrupole_coupling_size_MHz": 4.61, "highest_NQR_line_MHz": 0.891}, "Sc2": {"Vzz_1e21_V_per_m2": 1.02, "asymmetry": 0.2, "isotope": "45Sc", "quadrupole_coupling_size_MHz": 5.41, "highest_NQR_line_MHz": 1.15}, "Sc3": {"Vzz_1e21_V_per_m2": 1.04, "asymmetry": 0.84, "isotope": "45Sc", "quadrupole_coupling_size_MHz": 5.54, "highest_NQR_line_MHz": 1.1}, "In": {"Vzz_1e21_V_per_m2": 1.9, "asymmetry": 0.7, "isotope": "115In", "quadrupole_coupling_size_MHz": 35.4, "highest_NQR_line_MHz": 5.66}, "O1": {"Vzz_1e21_V_per_m2": -1.81, "asymmetry": 0.18, "isotope": "17O", "quadrupole_coupling_size_MHz": 1.12, "highest_NQR_line_MHz": 0.335}, "O2": {"Vzz_1e21_V_per_m2": 2.95, "asymmetry": 0.06, "isotope": "17O", "quadrupole_coupling_size_MHz": 1.82, "highest_NQR_line_MHz": 0.547}, "O3": {"Vzz_1e21_V_per_m2": -6.25, "asymmetry": 0.19, "isotope": "17O", "quadrupole_coupling_size_MHz": 3.87, "highest_NQR_line_MHz": 1.15}, "O4": {"Vzz_1e21_V_per_m2": -4.16, "asymmetry": 0.32, "isotope": "17O", "quadrupole_coupling_size_MHz": 2.57, "highest_NQR_line_MHz": 0.757}, "O5": {"Vzz_1e21_V_per_m2": 4.62, "asymmetry": 0.84, "isotope": "17O", "quadrupole_coupling_size_MHz": 2.86, "highest_NQR_line_MHz": 0.776}, "O6": {"Vzz_1e21_V_per_m2": 5.8, "asymmetry": 0.1, "isotope": "17O", "quadrupole_coupling_size_MHz": 3.59, "highest_NQR_line_MHz": 1.07}}}, "ground_state": {"method": "r²SCAN+U", "program": "dft", "energy_above_hull_meV_per_atom": 0, "magnetic_order": "ferromagnetic", "kind_of_order_is_decided_in_this_method": false}, "notes_on_the_results": {"notes": ["By Löwdin's projections, Cu1's d orbitals hold 9.35 electrons, and dxy + dx²−y² − (dxz + dyz)/2 − dz² is −0.51, with z along the axis of Vzz; Cu2's d orbitals hold 9.35 electrons, and dxy + dx²−y² − (dxz + dyz)/2 − dz² is −0.51, with z along the axis of Vzz; Cu3's d orbitals hold 9.36 electrons, and dxy + dx²−y² − (dxz + dyz)/2 − dz² is −0.50, with z along the axis of Vzz. These counts move charge from anions to cations, so they compare only between sites with like neighbours, and to about 0.03 electron. A positive imbalance makes Vzz more positive, but uneven p orbitals, which aren't counted, often outweigh it.", "Where the asymmetry is near 1, Vzz's sign and axis say little.", "The remaining notes are on the crystal's structure and ground state.", "The magnetic order is undecided, since the lowest states are too close to rank with confidence.", "The gap depends on the order: in r²SCAN+U and on the same k-points, another state, with opposed spins and no net moment, has a gap that is 0.16 eV wider.", "The electrons with a U may settle in several states, and this is the lowest that a search found in this cell."]}, "run_times": {"this_property": ["r²SCAN+U single point with electric field gradients (44 atoms, 96 k-points, spin-polarised): 2.6 min on 16 vCPUs (AMD EPYC).", "r²SCAN+U single point (44 atoms, 96 k-points, spin-polarised): 3.1 min on 16 vCPUs (AMD EPYC).", "Together these used 91 vCPU-minutes."]}}